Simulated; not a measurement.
{"formula": "Ca8Mg2Cu", "space_group": "C2/m", "property": "relaxed structure and formation energy", "method": {"name": "r²SCAN", "program": "dft", "known_error": "On alloys and other crystals with few anions or none in our tests, it missed measured formation enthalpies by 0.05 eV per atom and volumes by 1.5% on average. Its competing phases and elements may have used any of our builds. Put on one zero, their energies agreed within 0.13 meV per atom in nine of ten, but about one magnetic run in fifty ended in another state."}, "notes": ["A learned potential took the relaxation's first steps, and DFT finished it. No distortion of lower symmetry was looked for, except any that an order of spins or orbitals brings, so the crystal may be unstable against one.", "The hull is built from a list of measured and predicted phases of these elements, in the same method. Most of those were relaxed by a learned potential and then loosely by DFT, which in a few left the potential's cell as it was.", "In our tests the cohesive energies of 22 transition metals missed by 0.4 eV per atom on average, and a compound carries its elements' errors in proportion.", "The states at the Fermi level are averaged over about 0.1 eV.", "A label such as Ca1 counts that element's sites, in the structure's order.", "The formation energy is relative to fcc Ca, hcp Mg and fcc Cu.", "Our list of phases has no other structure of this formula, so none was compared."], "values": {"formation_energy_eV_per_atom": 0.003, "energy_above_hull_meV_per_atom": 62, "cohesive_energy_eV_per_atom": 2.18, "band_gap_eV": 0.0, "states_at_fermi_level_per_eV_per_atom": 1.09, "unenhanced_sommerfeld_coefficient_mJ_per_K2_per_mol_of_atoms": 2.57, "density_g_per_cm3": 1.88, "volume_Å3_per_atom": 34.72, "magnetic_order": "none", "dimensions_of_bonding": 3, "is_polar": false, "nearest_neighbours_Å": {"Ca–Cu": 2.88, "Ca–Mg": 3.37}, "neighbours": {"Ca1": "1 Cu at 2.99 Å, 7 Ca at 3.58 to 3.93 Å and 2 Mg at 3.68 Å", "Ca2": "1 Cu at 2.88 Å, 3 Mg (1 at 3.43 and 2 at 3.55 Å) and 7 Ca at 3.68 to 3.84 Å", "Ca3": "4 Mg (1 at 3.37, 2 at 3.62 and 1 at 3.97 Å) and 10 Ca at 3.69 to 4.22 Å", "Ca4": "2 Cu at 3.36 Å, 1 Mg at 3.37 Å and 8 Ca at 3.43 to 4.22 Å", "Mg": "10 Ca at 3.37 to 3.97 Å", "Cu": "8 Ca (2 at 2.88, 2 at 2.99 and 4 at 3.36 Å) [distorted cube]"}, "lowest_mixture_of_other_formulas": [{"formula": "Ca", "share_of_atoms": 0.455}, {"formula": "Ca2Cu", "space_group": "Pnma", "share_of_atoms": 0.273, "formation_energy_eV_per_atom": -0.084, "structure_is_from": "the Materials Project"}, {"formula": "CaMg2", "space_group": "P6_3/mmc", "share_of_atoms": 0.273, "formation_energy_eV_per_atom": -0.131, "structure_is_from": "the Materials Project"}], "energy_above_that_mixture_meV_per_atom": 62}, "structure": {"cell": {"a": 19.217, "b": 5.778, "c": 7.294, "beta": 109.39}, "sites": [["Ca", "4i", 0.0929, 0, 0.4195], ["Ca", "4i", 0.1431, 0, 0.9528], ["Ca", "4i", 0.2948, 0, 0.7183], ["Ca", "4i", 0.4847, 0, 0.2189], ["Mg", "4i", 0.3187, 0, 0.2805], ["Cu", "2a", 0, 0, 0]], "relaxed_in": "r²SCAN", "before_relaxation": {"source": "a calculated one from the Alexandria database", "space_group": "C2/m", "cell": {"a": 19.332, "b": 5.673, "c": 7.304, "beta": 108.41}, "sites": [["Ca", "4i", 0.0934, 0, 0.4264], ["Ca", "4i", 0.1453, 0, 0.9566], ["Ca", "4i", 0.2943, 0, 0.7124], ["Ca", "4i", 0.4824, 0, 0.2184], ["Mg", "4i", 0.3171, 0, 0.2745], ["Cu", "2a", 0, 0, 0]]}}, "notes_on_the_results": {"notes": ["No moments survive from a start with parallel spins."]}, "run_times": {"relaxation_and_ground_state": ["The learned potential PET-MAD, first guess at the structure, which DFT may not use (11 atoms): 15 s on 4 vCPUs (AMD EPYC).", "r²SCAN single point, 2 runs (11 atoms): 17 s (24 k-points, spin-polarised) and 17 s (100 k-points, light settings) on 4 vCPUs (AMD EPYC).", "r²SCAN single point, 2 runs (11 atoms): 12 s (100 k-points, spin-polarised, light settings) and 15 s (243 k-points) on 16 vCPUs (AMD EPYC).", "r²SCAN relaxation (11 atoms, 120 k-points, 5 steps): 19 s on 16 vCPUs (AMD EPYC).", "r²SCAN single point with band energies (11 atoms, 144 k-points, bands at 164 k-points): 22 s on 16 vCPUs (AMD EPYC).", "Together these used 21 vCPU-minutes."]}}